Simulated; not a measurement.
{"formula": "Sr2InRuO6", "space_group": "P2_1/c", "property": "lattice thermal conductivity", "of": {"temperature_K": 600}, "method": {"name": "the phonons' Boltzmann equation with three-phonon, four-phonon and isotope scattering but none by spins, and wave-like tunnelling between branches, on forces from r²SCAN", "program": "The DFT code, phono3py 4.13 and FourPhonon 1.3, with our own scripts for the force constants", "known_error": "In our test of r²SCAN near 300 K on 7 crystals with such strongly damped phonons, it was typically a factor of 1.4 from the measured value, and mostly too low. None of those was a metal or a magnet, or held hydrogen."}, "notes": ["The crystal is taken as perfectly ordered, and any mixing of its elements on one kind of site, as in a solid solution, would usually lower the conductivity, and greatly if their masses differ widely.", "The conductivity is a mean over directions, for the perfect lattice as it is at 0 K, whether or not that survives to this temperature.", "The force constants were fitted to the forces in 36 randomly displaced supercells, with Born charges found by perturbation theory with PBEsol+U, on the crystal as relaxed in that, with a U of 3.5 eV on Ru.", "The strongest bonds set the cubic forces' share, which says little of a loosely held atom.", "The carriers' medians are weighted by the heat that each mode carries, and that of the free path needn't be the product of the other two. These medians follow whichever modes still carry the heat, so more scattering can raise them.", "Branches are counted from the lowest at each wavevector.", "The phonons' mesh has 405 wavevectors, and a listed mode's share of the heat is that of all its equivalent wavevectors together. The modes nearest Γ also stand for the longer waves that the mesh misses, so their shares, and those of the lowest frequencies, depend on the mesh. The four-phonon rates are sampled at random, so the lifetime and share of a mode that is scattered mostly that way can be far off.", "Tunnelling between branches is in the conductivity, and is left out of the shares of the heat and of the medians.", "The heat capacity and the diffusivity too are the vibrations' alone.", "Wavevectors q are in the reciprocal axes of the conventional cell.", "The remaining notes are on the crystal's structure and ground state.", "r²SCAN can choose the wrong magnetic order, or give one to a crystal that really has none."], "caution": "Some of these results are doubtful; see the notes after them.", "structure": {"cell": {"a": 5.689, "b": 5.7, "c": 9.83, "beta": 125.15}, "sites": [["Sr", "4e", 0.2563, 0.0308, 0.7503], ["In", "2a", 0, 0, 0], ["Ru", "2d", 0.5, 0, 0.5], ["O", "4e", 0.1938, 0.0133, 0.262], ["O", "4e", 0.2639, 0.7054, 0.0352], ["O", "4e", 0.3333, 0.2274, 0.0365]], "relaxed_in": "r²SCAN", "starting_structure": "a calculated one from the Alexandria database"}, "values": {"conductivity_W_per_m_K": 2.0, "conductivity_by_axis_W_per_m_K": {"a": 2.0, "b": 2.0, "c": 2.1}, "isotopically_pure_conductivity_W_per_m_K": 2.0, "conductivity_in_100_nm_grains_W_per_m_K": 1.8, "conductivity_by_axis_within_one_100_nm_grain_W_per_m_K": {"a": 1.8, "b": 1.8, "c": 1.8}, "frequency_below_which_heat_is_carried_in_100_nm_grains_cm-1": {"50%": 67, "90%": 349}, "percent_of_heat_by_the_lowest_three_branches_in_100_nm_grains": 58, "lattice_thermal_diffusivity_mm2_per_s": 0.68, "isochoric_heat_capacity_MJ_per_m3_K": 3.0, "heat_carriers": {"median_free_path_nm": 9.4, "median_speed_km_per_s": 3.0, "median_lifetime_ps": 3.1, "percent_of_heat_capacity_that_carries_half_the_heat": 0.56}, "frequency_below_which_heat_is_carried_cm-1": {"50%": 62, "90%": 259}, "percent_of_heat_by_frequency_cm-1": {"0 to 100": 69, "100 to 200": 18, "200 to 300": 4, "300 to 400": 2, "400 to 500": 1, "500 to 600": 5, "over 600": 1}, "percent_of_heat_by_branch": {"1": 21, "2": 19, "3": 24, "4": 1, "5": 3, "6": 1, "7 to 60": 31}, "modes_that_carry_the_most_heat": [{"branch": 3, "at": "q = (0, 1/9, 0)", "equivalent_wavevectors": 2, "frequency_cm-1": 40, "speed_km_per_s": 5.9, "lifetime_ps": 12, "percent_of_heat": 3.9}, {"branch": 3, "at": "q = (1/9, 0, −1/5)", "equivalent_wavevectors": 2, "frequency_cm-1": 47, "speed_km_per_s": 6.2, "lifetime_ps": 9.7, "percent_of_heat": 3.9}, {"branch": 3, "at": "q = (1/9, 0, 0)", "equivalent_wavevectors": 2, "frequency_cm-1": 50, "speed_km_per_s": 6.1, "lifetime_ps": 8.5, "percent_of_heat": 3.5}, {"branch": 3, "at": "q = (0, 1/9, 1/5)", "equivalent_wavevectors": 4, "frequency_cm-1": 66, "speed_km_per_s": 5.8, "lifetime_ps": 4.6, "percent_of_heat": 2.8}, {"branch": 3, "at": "q = (0, 0, 1/5)", "equivalent_wavevectors": 2, "frequency_cm-1": 53, "speed_km_per_s": 6.2, "lifetime_ps": 5.6, "percent_of_heat": 2.4}, {"branch": 3, "at": "q = (1/9, 1/9, −1/5)", "equivalent_wavevectors": 4, "frequency_cm-1": 62, "speed_km_per_s": 5.8, "lifetime_ps": 3.9, "percent_of_heat": 2.3}, {"branch": 1, "at": "q = (1/9, 1/9, −1/5)", "equivalent_wavevectors": 4, "frequency_cm-1": 30, "speed_km_per_s": 3.0, "lifetime_ps": 13, "percent_of_heat": 2.0}, {"branch": 1, "at": "q = (0, 1/9, 0)", "equivalent_wavevectors": 2, "frequency_cm-1": 21, "speed_km_per_s": 3.2, "lifetime_ps": 20, "percent_of_heat": 2.0}], "heat_capacity_weighted_anharmonic_linewidth_percent_of_frequency": 6.7, "cubic_forces_at_classical_thermal_displacements_percent_of_harmonic": 22, "four_phonon_percent_of_heat_carrying_phonons_scattering": 17, "tunnelling_percent_of_conductivity": 32}, "ground_state": {"method": "r²SCAN", "program": "dft", "energy_above_hull_meV_per_atom": 0, "magnetic_order": "antiferromagnetic"}, "notes_on_the_results": {"notes": ["The forces are those of the antiferromagnetic state that was calculated, at 0 K. Its spins then have less symmetry than the crystal, so the fit averages the force constants over their domains, and misses the harmonic forces by 0.3%. Heat that the spins carry is left out, and so is their scattering of phonons. That scattering would lower the lattice's part, above all where the spins are disordered. In our test at 300 K, MnF₂, MnO and MnTe, and NiO and Fe₂O₃ with a U, came out at 0.7 to 1.4 times their measured conductivities, but Cr₂O₃ at 3.4 times.", "The conductivity would be 15% higher without four-phonon scattering, and unchanged in the relaxation-time approximation.", "Our own correction for the longest sound waves, which phono3py's mesh samples poorly, gives 11% of the conductivity.", "The grains' walls are taken to scatter every phonon. The conductivity in grains includes 0.66 W/(m K) of tunnelling, which was calculated again with the walls' scattering added to the modes' widths. The values by axis within one grain include tunnelling.", "Tunnelling isn't calculated again for the mean values without four-phonon scattering and with one isotope of each element, but is held at 0.66 W/(m K).", "By the fitted force constants, the lowest optical mode at Γ is 93 cm⁻¹, with 68% of its kinetic energy on Sr, 13% on In and 11% on O; and the lowest mode of the waves that double the cell, at q = (0, 0, 1/2), is 64 cm⁻¹, with 44% of its kinetic energy on Sr, 23% on In, 18% on O and 16% on Ru. A mode can be low because its atoms are heavy, so these shares needn't show which atom is held most loosely.", "At 600 K its phonons are strongly damped. Heat then also shifts their frequencies, which is left out, and can change the value by a third or more.", "A separate calculation of its harmonic spectrum, by frozen waves, found no imaginary mode at its own wavevectors.", "The remaining notes are on the crystal's structure and ground state.", "Without a U, the gap in r²SCAN of a compound with moments on an open d shell can be several times too narrow.", "The ground state leaves out spin–orbit coupling, which is strong on Ru, and can change or remove the moments, and with them the order and any gap."]}, "run_times": {"this_property": ["Drawing of randomly displaced supercells: 3 s on 4 vCPUs (AMD EPYC).", "r²SCAN single point, 40 runs (spin-polarised): from 32 s (120 atoms, 4 k-points) to 3.9 min (200 atoms, 2×2×2 k-mesh) on 16 vCPUs (AMD EPYC), summing to 53 min.", "PBEsol+U single point, 2 runs (40 atoms, spin-polarised): 14 s (16 k-points) and 45 s (90 k-points) on 16 vCPUs (AMD EPYC).", "PBEsol+U relaxation (40 atoms, 16 k-points, spin-polarised, 5 steps): 25 s on 16 vCPUs (AMD EPYC).", "PBEsol+U single point with band energies, 2 runs (40 atoms, 90 k-points, spin-polarised): 42 s (bands at 14 k-points) and 61 s (bands at 79 k-points) on 16 vCPUs (AMD EPYC).", "PBEsol+U DFPT permittivity and Born charges with their ground state (40 atoms, 48 k-points, further k-points of its own for the field's response, spin-polarised): 3.9 min on 16 vCPUs (AMD EPYC).", "phono3py and FourPhonon, phonon Boltzmann transport with three-phonon scattering and randomly sampled four-phonon processes, after a fit of force constants to given forces (20 atoms, 405 three-phonon q-points): 12 min on 16 vCPUs (AMD EPYC).", "Together these used 19 vCPU-hours."]}}